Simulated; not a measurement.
{"formula": "Ca3FeRhO6", "space_group": "R-3c", "property": "dielectric response", "method": {"name": "r²SCAN+U (U = 2.5 eV on Fe) finite displacements for the vibrations and the Born charges, by forces and Berry phases, and HSE06 perturbation theory for the electronic permittivity, at 0 K, in its magnetic order and averaged over that order's domains", "program": "dft", "known_error": "In our tests of this method on magnetic insulators in which HSE06 gave a value, most of them with a U, the electronic permittivity was typically 5% from the measured one (12 crystals, whose mean errors reached 10%), and the static one typically 7% (15, many measured at room temperature, whose mean errors reached 21%)."}, "notes": ["Perturbation theory here doesn't take r²SCAN with spin, so the electronic permittivity is HSE06's, on the same structure.", "The indices and the reflectance, at normal incidence, hold well below the gap and above the vibrations, and the polarisability is by Clausius and Mossotti's relation. A single permittivity is a mean over directions, and the single index and the reflectance follow from the mean electronic permittivity. The principal indices are listed lowest first, and the birefringence is their spread.", "Tensors have x along a and y in the plane of a and b, and a Born tensor is that of the atom at its site's listed position, with a row for each direction of the field.", "The listed frequencies are harmonic, at Γ and transverse, with each degenerate set given once. Stability away from Γ wasn't calculated.", "The remaining notes are on the crystal's structure and ground state.", "In our tests on oxides, the gap in r²SCAN with a U missed measured ones by 0.5 eV on average, and was about as often too wide as too narrow.", "r²SCAN+U can choose the wrong magnetic order, or give one to a crystal that really has none."], "structure": {"cell": {"a": 9.144, "c": 10.783}, "sites": [["Ca", "18e", 0.3691, 0, 0.25], ["Fe", "6a", 0, 0, 0.25], ["Rh", "6b", 0, 0, 0], ["O", "36f", 0.0204, 0.1785, 0.3792]], "relaxed_in": "r²SCAN+U (U = 2.5 eV on Fe)", "starting_structure": "a measured one from the Crystallography Open Database"}, "values": {"static_permittivity": 15.8, "electronic_permittivity": 4.58, "ionic_permittivity": 11.2, "refractive_index": 2.14, "principal_refractive_indices": [2.007, 2.007, 2.383], "birefringence": 0.376, "reflectance_below_the_gap": 0.132, "electronic_polarisability_Å3_per_formula_unit": 16.9, "static_permittivity_tensor": [[13.8, 0, 0], [0, 13.8, 0], [0, 0, 19.9]], "electronic_permittivity_tensor": [[4.03, 0, 0], [0, 4.03, 0], [0, 0, 5.68]], "born_charges_e": [{"site": "Ca", "mean": 2.66, "tensor": [[2.73, 0, 0], [0, 2.91, 0.34], [0, 0.15, 2.32]]}, {"site": "Fe", "mean": 3.38, "tensor": [[1.95, 0, 0], [0, 1.95, 0], [0, 0, 6.24]]}, {"site": "Rh", "mean": 1.27, "tensor": [[1.11, -0.03, 0], [0.03, 1.11, 0], [0, 0, 1.59]]}, {"site": "O", "mean": -2.1, "tensor": [[-1.59, 0.51, -0.11], [0.4, -2.25, 0.26], [-0.24, 0.38, -2.47]]}], "infrared_active_frequencies_cm-1": [152, 159, 175, 176, 215, 221, 227, 250, 280, 310, 343, 380, 382, 398, 547, 553, 598], "permittivity_that_each_adds": [0.0, 0.43, 0.08, 0.76, 1.23, 3.88, 0.0, 0.03, 2.5, 0.0, 0.27, 0.4, 0.67, 0.0, 0.37, 0.09, 0.52], "other_optical_frequencies_cm-1": [144, 146, 172, 189, 196, 198, 214, 219, 222, 253, 255, 258, 274, 291, 310, 372, 384, 389, 468, 507, 590, 600, 629, 631, 660], "highest_polar_longitudinal_frequency_cm-1": 685}, "ground_state": {"method": "r²SCAN+U", "program": "dft", "energy_above_hull_meV_per_atom": 10, "magnetic_order": "antiferromagnetic"}, "notes_on_the_results": {"notes": ["Of the 11.2 that the ions add to the mean permittivity, 3.88 comes from the vibration at 221 cm⁻¹ (kinetic energy 67% Ca and 22% O), 2.50 from that at 280 cm⁻¹ (62% Fe, 15% O and 15% Rh) and 1.23 from that at 215 cm⁻¹ (32% Rh, 32% Ca and 30% Fe). The lowest vibration that adds 0.1 or more is at 159 cm⁻¹ (71% Ca and 18% Fe), and adds 0.43. The polar vibrations' mean frequency, weighted by what each adds and taken over inverse squares, is 240 cm⁻¹.", "The lowest optical vibration's kinetic energy is 72% Ca, 16% Fe and 12% O, and the highest one's 99% O.", "The structure's symmetry forbids piezoelectricity.", "For comparison, the crystal was relaxed again and calculated wholly in PBEsol, with a U of 3.5 eV on Fe. Its volume there is 1.7% smaller. That gives a mean electronic permittivity of 6.07 and a static one of 18.6, with the lowest vibration at 138 cm⁻¹. That relaxation, and any run in PBEsol with phonons or Berry phases, count in this record's times, but not in its values."]}, "run_times": {"this_property": ["r²SCAN+U finite-difference Γ-point phonons with their ground state (44 atoms, 36 k-points, spin-polarised): 88 min on 16 vCPUs (AMD EPYC).", "r²SCAN+U single point with Berry-phase polarisation, 34 runs (44 atoms, 80 k-points, spin-polarised): 4.6 to 13 min each on 16 vCPUs, summing to 4.7 h.", "HSE06 single point (44 atoms, 12 k-points, spin-polarised): 77 s on 16 vCPUs (AMD EPYC).", "HSE06 DFPT permittivity and Born charges with their ground state, stopped by an error (44 atoms, 12 k-points, spin-polarised): 26 min on 32 vCPUs (AMD EPYC).", "HSE06 DFPT permittivity and Born charges with their ground state (44 atoms, 12 k-points, spin-polarised): 38 min on 32 vCPUs (AMD EPYC).", "PBEsol+U single point, 2 runs (44 atoms, spin-polarised): 20 s (24 k-points) and 33 s (72 k-points) on 16 vCPUs (AMD EPYC).", "PBEsol+U relaxation (44 atoms, 24 k-points, spin-polarised, 6 steps): 26 s on 16 vCPUs (AMD EPYC).", "PBEsol+U single point with band energies, 2 runs (44 atoms, 72 k-points, spin-polarised): 34 s (bands at 11 k-points) and 61 s (bands at 56 k-points) on 16 vCPUs (AMD EPYC).", "PBEsol+U DFPT Γ-point phonons, permittivity and Born charges with their ground state (44 atoms, 54 k-points, 96-point k-mesh for the field's response in a reduced basis, spin-polarised): 2.2 h on 32 vCPUs (AMD EPYC).", "Together these used 204 vCPU-hours."]}}